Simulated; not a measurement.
{"material": "amorphous Al₄₆Hf₂₄Si₁₇Zr₁₃ oxide", "family": "amorphous high-κ oxides", "design": {"base": "Al", "second": "Hf", "second_percent": 24, "third": "Zr", "third_percent": 13, "fourth": "Si", "fourth_percent": 17, "nitrogen": 0}, "nominal_atomic_percent": {"Al": 16.61, "Hf": 8.66, "O": 63.9, "Si": 6.14, "Zr": 4.69}, "method": "One cell of this glass, which learned potentials quenched from the melt and DFT then relaxed. One cell's values scatter about the glass's. Springs kept the hot anions from pairing. So fast a quench leaves more disorder than a real glass has, and the composition may really crystallise or unmix. VASP then calculated the cells in r²SCAN+rVV10 at one k-point, without spin. A cell counts as relaxed if no force is over 0.15 eV/Å. A learned potential proposes how the ions follow a strain or a field, and directions in which it slides are pinned. That can leave one cell's modulus a fifth too high. The moduli are Voigt's averages, an upper bound. Neighbours are counted within 1.32 times the cation's usual distance to its three nearest anions, and their means are over the cations. The mean bond length averages each kind of bond's median. The formation energy is from the elements' crystals and molecules, whose runs had their own cutoff and k-meshes, with no correction. The electrons' responses are plain r²SCAN's. The spectrum is of independent electrons on a finer mesh, with the empty bands raised by HSE06's shift. Tauc's line is fitted where α is 30,000 to 200,000 per cm, and no gap is given where it ends well below the cells' lowest transitions. The index is at 633 nm, from ε∞ in a finite field, with that spectrum's dispersion.", "check_against_measurements": {"summary": "Against measurements on dense films and bulk glasses of oxides and oxynitrides, this method's mean error, and its root-mean-square error in a change, were: density 1% low and 5% (45 cases); Young's modulus 18% low and 21% (29 cases); index 1% high and 3% (34 cases); dielectric constant κ 3% low and 37% (76 cases); Tauc gap 13% low and 23% (31 cases, and 1 with no value). Over amorphous materials of all sorts, they were 1% high and 2% for 50 bond lengths, and 1% high and 13% for 53 coordination numbers. No formation energy or thermal conductivity was compared.", "properties": {"density": {"bar": "met", "least_change_taken_as_resolved": "12%"}, "Young's modulus": {"bar": "missed, with an error in a change of 21% (23% among films), against a bar of 11% and 64% for predicting no change", "least_change_taken_as_resolved": "26%"}, "refractive index": {"bar": "missed, with an error in a change of 4.1% among films, against a bar of 3.5% and 19% for predicting no change", "least_change_taken_as_resolved": "7%"}, "dielectric constant κ": {"bar": "missed, with an error in a change of 37% (45% among films), against a bar of 15% and 90% for predicting no change", "least_change_taken_as_resolved": "57%"}, "Tauc gap": {"bar": "missed, with an error in a change of 23%, against a bar of 9% and 39% for predicting no change", "least_change_taken_as_resolved": "26%"}, "mean bond length": {"bar": "missed, with an error in a change of 2.7% among films, against a bar of 2% and 22% for predicting no change", "least_change_taken_as_resolved": "4%"}, "mean coordination number": {"bar": "missed, with an error in a change of 13% (15% among films), against a bar of 10% and 69% for predicting no change", "least_change_taken_as_resolved": "17%"}}}, "atoms_in_the_cell": {"Al": 16, "Hf": 9, "O": 64, "Si": 6, "Zr": 5}, "density_g_per_cm3": 5.271, "youngs_modulus_gpa": 154.221, "mean_coordination": 5.306, "mean_bond_length_angstrom": 1.947, "formation_energy_ev_per_atom": -3.37, "static_dielectric_constant": 12.153, "refractive_index": 1.859, "tauc_gap_ev": 5.663, "bulk_modulus_gpa": 119.618, "shear_modulus_gpa": 60.002, "electronic_dielectric_constant": 3.379, "hse06_gap_between_levels_at_gamma_ev": 5.294, "failures": [], "structure_from_the_learned_potential": {"cubic_cell_side_angstrom": 10.512, "positions_angstrom": {"Al": [[8.315, 6.548, 6.991], [9.622, 8.901, 3.763], [8.645, 2.843, 1.151], [5.663, 1.577, 5.753], [2.942, 0.531, 7.537], [0.242, 6.66, 9.603], [0.249, 0.751, 2.888], [10.144, 5.97, 1.927], [0.512, 6.761, 6.858], [8.218, 4.714, 9.483], [3.557, 1.033, 3.195], [4.108, 2.669, 0.559], [7.612, 6.87, 0.533], [5.151, 5.649, 0.004], [5.543, 6.518, 4.884], [7.479, 0.374, 2.965]], "Hf": [[1.103, 3.348, 2.285], [4.757, 4.036, 3.17], [3.317, 5.787, 7.348], [7.096, 4.011, 6.169], [2.368, 6.164, 3.908], [10.092, 4.062, 5.066], [4.259, 9.291, 4.959], [6.718, 10.454, 0.269], [0.896, 1.239, 10.308]], "O": [[6.751, 2.179, 7.106], [1.941, 6.183, 5.911], [4.45, 0.811, 4.734], [5.372, 9.027, 10.081], [0.922, 3.956, 6.476], [1.91, 1.519, 3.056], [9.694, 6.024, 5.902], [10.23, 1.868, 1.344], [4.517, 2.191, 2.301], [6.814, 5.516, 10.063], [0.325, 2.86, 8.917], [7.979, 8.603, 0.042], [8.046, 4.937, 7.783], [3.685, 9.824, 3.0], [4.874, 3.099, 9.518], [4.102, 9.736, 8.218], [0.923, 10.29, 1.371], [8.329, 6.3, 2.2], [4.521, 4.439, 1.11], [7.54, 0.268, 9.059], [4.288, 1.733, 7.172], [3.016, 7.197, 2.256], [0.533, 8.486, 6.463], [1.589, 1.534, 7.135], [2.571, 0.499, 9.37], [9.141, 10.366, 2.918], [5.036, 4.382, 7.175], [4.11, 5.468, 4.732], [2.271, 2.645, 0.608], [0.532, 5.244, 3.449], [10.467, 7.745, 2.708], [10.028, 0.403, 9.065], [6.014, 9.572, 6.26], [5.258, 7.941, 3.906], [9.167, 6.025, 10.265], [2.653, 10.012, 6.12], [0.518, 9.954, 4.32], [4.447, 7.397, 6.482], [7.434, 7.951, 7.855], [7.569, 1.359, 1.481], [8.62, 10.394, 6.872], [5.757, 3.13, 4.811], [7.139, 0.638, 4.714], [6.132, 5.563, 3.401], [2.449, 8.204, 4.561], [8.94, 2.959, 6.35], [6.38, 9.71, 2.194], [2.763, 4.225, 3.122], [0.284, 8.429, 9.968], [8.203, 4.473, 4.336], [9.887, 4.22, 1.515], [7.315, 3.808, 1.954], [4.444, 6.481, 9.016], [9.701, 7.169, 8.093], [1.537, 6.271, 8.356], [10.384, 2.542, 3.776], [8.279, 8.69, 4.886], [4.754, 0.783, 0.129], [8.353, 2.993, 9.843], [0.952, 6.329, 0.739], [6.853, 6.127, 5.953], [3.178, 9.019, 0.396], [2.827, 3.745, 8.071], [5.824, 6.954, 1.1]], "Si": [[7.584, 5.026, 2.94], [1.454, 9.189, 5.4], [7.581, 9.882, 5.74], [1.347, 3.005, 7.668], [3.92, 10.069, 9.871], [4.41, 3.133, 8.012]], "Zr": [[5.482, 8.17, 8.087], [9.075, 9.093, 8.851], [8.675, 1.739, 8.058], [4.698, 8.403, 1.87], [1.402, 8.349, 1.216]]}}, "structure_relaxed_by_dft": {"cubic_cell_side_angstrom": 10.511, "positions_angstrom": {"Al": [[8.311, 6.551, 6.984], [9.619, 8.899, 3.758], [8.642, 2.845, 1.144], [5.653, 1.581, 5.742], [2.941, 0.535, 7.537], [0.248, 6.65, 9.606], [0.247, 0.759, 2.893], [10.147, 5.967, 1.935], [0.512, 6.746, 6.861], [8.217, 4.72, 9.472], [3.555, 1.026, 3.195], [4.117, 2.66, 0.563], [7.615, 6.869, 0.53], [5.153, 5.658, 0.003], [5.541, 6.521, 4.874], [7.474, 0.377, 2.96]], "Hf": [[1.114, 3.348, 2.282], [4.759, 4.039, 3.166], [3.329, 5.791, 7.348], [7.094, 4.019, 6.157], [2.363, 6.164, 3.916], [10.091, 4.061, 5.064], [4.249, 9.283, 4.966], [6.715, 10.451, 0.267], [0.893, 1.245, 10.306]], "O": [[6.734, 2.18, 7.103], [1.941, 6.18, 5.915], [4.442, 0.802, 4.734], [5.377, 9.023, 10.075], [0.899, 3.97, 6.505], [1.91, 1.521, 3.048], [9.687, 6.021, 5.896], [10.225, 1.866, 1.341], [4.519, 2.186, 2.307], [6.812, 5.525, 10.047], [0.368, 2.88, 8.961], [7.976, 8.602, 0.042], [8.042, 4.942, 7.774], [3.665, 9.812, 3.001], [4.881, 3.076, 9.516], [4.11, 9.741, 8.211], [0.927, 10.287, 1.379], [8.331, 6.305, 2.199], [4.527, 4.438, 1.105], [7.537, 0.264, 9.055], [4.285, 1.732, 7.157], [3.023, 7.19, 2.266], [0.515, 8.477, 6.468], [1.588, 1.547, 7.146], [2.563, 0.481, 9.369], [9.135, 10.367, 2.917], [5.053, 4.386, 7.173], [4.111, 5.474, 4.729], [2.28, 2.641, 0.609], [0.535, 5.239, 3.453], [10.471, 7.736, 2.721], [10.027, 0.413, 9.056], [6.016, 9.574, 6.261], [5.264, 7.948, 3.908], [9.167, 6.021, 10.269], [2.642, 10.012, 6.129], [0.51, 9.954, 4.322], [4.447, 7.408, 6.475], [7.445, 7.96, 7.84], [7.572, 1.362, 1.476], [8.621, 10.399, 6.865], [5.748, 3.131, 4.806], [7.132, 0.645, 4.711], [6.131, 5.563, 3.401], [2.437, 8.201, 4.57], [8.926, 2.964, 6.344], [6.374, 9.716, 2.194], [2.76, 4.224, 3.131], [0.286, 8.428, 9.968], [8.204, 4.465, 4.327], [9.88, 4.215, 1.532], [7.308, 3.812, 1.942], [4.445, 6.484, 9.014], [9.7, 7.151, 8.099], [1.539, 6.262, 8.359], [10.384, 2.533, 3.78], [8.276, 8.692, 4.88], [4.745, 0.775, 0.14], [8.36, 2.999, 9.832], [0.952, 6.325, 0.748], [6.85, 6.129, 5.944], [3.176, 8.999, 0.388], [2.848, 3.755, 8.058], [5.833, 6.949, 1.108]], "Si": [[7.584, 5.028, 2.933], [1.441, 9.19, 5.412], [7.578, 9.886, 5.735], [1.357, 3.022, 7.686], [3.917, 10.058, 9.866], [4.432, 3.128, 8.004]], "Zr": [[5.49, 8.178, 8.079], [9.088, 9.093, 8.851], [8.653, 1.733, 8.046], [4.697, 8.399, 1.873], [1.404, 8.348, 1.225]]}}, "run_times": ["melt and quench on the learned potential PET-MAD-S 1.6 (with VASP's single points, to correct its pressure), 6 runs (97 to 102 atoms): 5,084 to 9,630 s each on 4 vCPUs (AMD EPYC).", "r²SCAN+rVV10 relaxation in VASP, 6 runs (97 to 102 atoms): 201 to 287 s each on 16 vCPUs (AMD EPYC, Intel Xeon).", "r²SCAN response to a field in VASP, 4 runs (97 to 102 atoms): 818 to 2,342 s each on 16 vCPUs (AMD EPYC, Intel Xeon).", "r²SCAN+rVV10 force constants in VASP, 4 runs (97 to 102 atoms): 391 to 710 s each on 16 vCPUs (AMD EPYC, Intel Xeon).", "r²SCAN+rVV10 elastic constants in VASP, 6 runs (97 to 102 atoms): 630 to 1,405 s each on 16 vCPUs (AMD EPYC, Intel Xeon).", "HSE06 levels in VASP, 4 runs (97 to 102 atoms): 121 to 175 s each on 16 vCPUs (AMD EPYC, Intel Xeon).", "r²SCAN optical spectrum in VASP, 4 runs (97 to 102 atoms): 432 to 716 s each on 16 vCPUs (AMD EPYC, Intel Xeon)."]}